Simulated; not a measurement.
{"formula": "Cs2AgVS4", "space_group": "Fddd", "property": "the gap and the moments in HISS, a hybrid with two range separations", "method": {"name": "a middle-range hybrid, starting from the crystal as relaxed in r²SCAN+rVV10", "program": "dft", "run_in": "HISS", "in_general": "HISS has exact exchange only at middle range (Lucero et al., 2012). Spin–orbit coupling and zero-point motion are left out. Allowing for those, in our tests it usually beat HSE06 in main-group semiconductors above 1.5 eV (tetrahedral ones mostly within 0.3), copper and silver halides, and wide-gap ionic crystals, though there it stays too narrow. Narrower gaps were too wide, and transition-metal oxides' by up to 3 eV. The DFT code gives the levels and the moments, and our own scripts find the band edges among them.", "caveats": ["The authors of HISS fitted its three parameters partly to the band gaps of a small set of solids, and this crystal may have been among them."]}, "notes": ["The DFT code calculated the crystal as relaxed in r²SCAN+rVV10, with no atom moved, in HISS, which has exact exchange only at middle range, on PBE: at most 36%, where two electrons are 0.8 Å apart, and none where they meet or are far apart."], "values": {"band_gap_by_HISS_in_eV": 2.77, "excess_of_the_least_direct_gap_over_the_band_gap_by_HISS_in_eV": 0.19}, "structure": {"origin_choice": 2, "cell": {"a": 5.812, "b": 13.916, "c": 23.981}, "sites": [["Cs", "16g", 0.125, 0.125, 0.4448], ["Ag", "8a", 0.125, 0.125, 0.125], ["V", "8b", 0.125, 0.125, 0.625], ["S", "32h", 0.0799, 0.2823, 0.9283]], "relaxed_in": "r²SCAN+rVV10", "starting_structure": "a measured one from the Crystallography Open Database"}, "notes_on_the_results": {"notes": ["Band gap (HISS): 2.77 eV, indirect, from a point near k = (0.52, 0, 0.05) to the zone-boundary point k = (0, 1, 0). The least direct gap is 2.96 eV, at a point near k = (0.52, 0, 0.05). r²SCAN+rVV10's own gap is 1.61 eV, from a point near k = (0.52, 0, 0.05) to Γ, and its least direct gap is 1.79 eV. Here k is in the reciprocal axes of the conventional cell."]}, "run_times": {"this_calculation": ["HISS single point with band energies (16 atoms, 24 k-points, bands at 1 k-point): 3.5 min on 16 vCPUs (Intel Xeon)."]}}